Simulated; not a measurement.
{"formula": "Sr8In2Sn", "space_group": "C2/m", "property": "plasma frequency and Fermi velocity", "method": {"name": "r²SCAN", "program": "The DFT code and BoltzTraP2 26.3.1", "known_error": "In our tests on 28 metals, its plasma frequencies missed the measured ones by 13% in the median and were mostly too high, most of all in the magnets Fe and FeSn, at 1.7 and 2.6 times the measured."}, "notes": ["BoltzTraP2 interpolated the bands from 1014 irreducible k-points. The sums over the Fermi surface are at 300 K, without spin–orbit coupling. The plasma frequency is Drude's, unscreened. All electrons are taken to have one mean free path λ, which isn't calculated. Correlations that make electrons heavier are left out.", "These are the figures of the magnetic order that is given, and can change much with that order."], "caution": "The crystal's structure or ground state is in some doubt; see the notes after the results.", "values": {"plasma_frequency_eV": 1.49, "rms_fermi_velocity_1e5_m_per_s": 3.14, "resistivity_times_mean_free_path_1e-16_ohm_m2": 73.5, "lowest_plasma_frequency_eV": 1.29, "highest_plasma_frequency_eV": 1.67, "resistivity_times_mean_free_path_along_best_axis_1e-16_ohm_m2": 62.9, "resistivity_times_mean_free_path_along_worst_axis_1e-16_ohm_m2": 90.7, "spin_polarisation_of_current_percent": 86}, "structure": {"cell": {"a": 20.481, "b": 5.784, "c": 8.1, "beta": 109.66}, "sites": [["Sr", "4i", 0.0967, 0, 0.4424], ["Sr", "4i", 0.1657, 0, 0.9581], ["Sr", "4i", 0.2948, 0, 0.6936], ["Sr", "4i", 0.4727, 0, 0.2122], ["In", "4i", 0.3201, 0, 0.3027], ["Sn", "2a", 0, 0, 0]], "relaxed_in": "r²SCAN", "starting_structure": "a calculated one from the Alexandria database"}, "ground_state": {"method": "r²SCAN", "program": "dft", "energy_above_hull_meV_per_atom": 28, "magnetic_order": "ferromagnetic"}, "notes_on_the_results": {"notes": ["The plasma frequency is 1.67 eV at 11° from the normal to the bc plane, 1.49 along b and 1.29 at 11° from c, with a root mean square of 1.49.", "The resistivity times λ is 62.9 × 10⁻¹⁶ Ω m² at 12° from the normal to the bc plane, 71.9 along b and 90.7 at 12° from c, with a harmonic mean of 73.5.", "The mean plasma frequency is 1.44 eV for the majority spin and 0.39 eV for the minority spin, which add in squares. In these sums the two spins have 0.32 and 0.03 states per eV and atom, with root-mean-square velocities of 3.19 and 2.63 × 10⁵ m/s. With one relaxation time, the current's spin polarisation is 86%, in favour of the majority spin.", "The remaining notes are on the crystal's structure and ground state.", "DFT often gives a metal weak moments that the real one lacks, so this one's may not be real."]}, "run_times": {"this_property": ["r²SCAN single point with band energies, 7 runs (11 atoms, 200 k-points, spin-polarised): from 34 s (bands at 58 k-points) to 1.7 min (bands at 1,014 k-points) on 16 vCPUs (AMD EPYC), summing to 6.7 min.", "BoltzTraP2, band interpolation and Boltzmann transport, 4 runs (11 atoms): from 2 s (9 bands, 137 irreducible k-points) to 7 s (10 bands, 1,014 irreducible k-points) on 4 vCPUs (AMD EPYC), summing to 15 s.", "Together these used 1.8 vCPU-hours."]}}